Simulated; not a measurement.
{"formula": "Cs2HgI2F2", "space_group": "I4/mmm", "property": "band gap under pressure", "method": {"name": "r²SCAN+rVV10, from cells of slightly less and more volume with the shape and atoms relaxed, at 0 K", "program": "dft", "known_error": "In our tests of r²SCAN on nine mostly stiff crystals without moments, the gap's dE/d ln V was on average 1.0 eV from the measured one and its dE/dP 7 meV per GPa, though a soft crystal's error per GPa can be many times that."}, "notes": ["The slopes leave out spin–orbit coupling, which can change them.", "The remaining notes are on the crystal's structure and ground state.", "The gap of a halide in r²SCAN+rVV10 is typically 25 to 35% too narrow, by our tests.", "With spin–orbit coupling a gap in r²SCAN+rVV10 is usually too narrow, so it needn't be nearer the real one than the gap without."], "caution": "Some of these results are doubtful; see the notes after them.", "values": {"gap_slope_with_pressure_meV_per_GPa": -10.6, "gap_slope_with_log_volume_eV": 0.21, "least_direct_gap_slope_with_log_volume_eV": 1.13, "hydrostatic_bulk_modulus_GPa": 19.8}, "structure": {"cell": {"a": 5.104, "c": 16.925}, "sites": [["Cs", "4e", 0, 0, 0.3941], ["Hg", "2a", 0, 0, 0], ["I", "4e", 0, 0, 0.1632], ["F", "4c", 0, 0.5, 0]], "relaxed_in": "r²SCAN+rVV10", "starting_structure": "a calculated one from the Alexandria database"}, "ground_state": {"method": "r²SCAN+rVV10", "program": "dft", "energy_above_hull_meV_per_atom": 19, "band_gap_eV": 2.32, "band_gap_with_spin_orbit_eV": 2.11, "magnetic_order": "none"}, "notes_on_the_results": {"notes": ["With 2% less and more volume (steps of 0.02 in ln V), and the shape and atoms relaxed, the pressure changes by +0.43 and −0.36 GPa, which is a bulk modulus of 19.8 GPa. Each 1% of volume changes a by 0.28% and c by 0.45%.", "The r²SCAN+rVV10 gap changes by −2 meV when squeezed and by +7 meV when stretched, so dE/d ln V is 0.21 eV and dE/dP is −10.6 meV per GPa. The two sides differ, so that slope is rough.", "The least direct gap changes by −19 meV when squeezed and by +26 meV when stretched, so its dE/d ln V is 1.13 eV and its dE/dP is −57.1 meV per GPa.", "A slope of under 1 eV in the volume is within the method's error, so even its sign is unsure.", "The remaining notes are on the crystal's structure and ground state.", "The crystal lies 19 meV per atom above another structure of this formula, one from our own calculations in space group P2_1/m."]}, "run_times": {"this_property": ["r²SCAN+rVV10 relaxation in a fixed cell, 7 runs (7 atoms, 200 k-points): from 3 s (2 steps) to 14 s (4 steps) on 16 vCPUs, summing to 58 s.", "r²SCAN+rVV10 single point with band energies, 3 runs (7 atoms, 75 k-points, bands at 30 k-points): 14 to 16 s each on 4 vCPUs (Intel Xeon), summing to 44 s.", "Together these used 18 vCPU-minutes."]}}